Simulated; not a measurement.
{"formula": "Mg2Pt3Si5", "space_group": "Cmc2_1", "property": "plasma frequency and Fermi velocity", "method": {"name": "r²SCAN", "program": "The DFT code and BoltzTraP2 26.3.1", "known_error": "In our tests on 28 metals, its plasma frequencies missed the measured ones by 13% in the median and were mostly too high, most of all in the magnets Fe and FeSn, at 1.7 and 2.6 times the measured."}, "notes": ["BoltzTraP2 interpolated the bands from 307 irreducible k-points. The sums over the Fermi surface are at 300 K, without spin–orbit coupling. The plasma frequency is Drude's, unscreened. All electrons are taken to have one mean free path λ, which isn't calculated. Correlations that make electrons heavier are left out."], "structure": {"cell": {"a": 3.937, "b": 23.269, "c": 6.855}, "sites": [["Mg", "4a", 0, 0.0218, 0], ["Mg", "4a", 0, 0.3258, 0.0586], ["Pt", "4a", 0, 0.1089, 0.7526], ["Pt", "4a", 0, 0.2746, 0.5604], ["Pt", "4a", 0, 0.446, 0.7876], ["Si", "4a", 0, 0.1044, 0.3907], ["Si", "4a", 0, 0.2076, 0.2732], ["Si", "4a", 0, 0.2082, 0.8497], ["Si", "4a", 0, 0.3824, 0.4871], ["Si", "4a", 0, 0.4532, 0.161]], "relaxed_in": "r²SCAN", "starting_structure": "a calculated one from the Alexandria database"}, "values": {"plasma_frequency_eV": 3.6, "rms_fermi_velocity_1e5_m_per_s": 5.78, "resistivity_times_mean_free_path_1e-16_ohm_m2": 23.2, "lowest_plasma_frequency_eV": 2.05, "highest_plasma_frequency_eV": 5.0, "resistivity_times_mean_free_path_along_best_axis_1e-16_ohm_m2": 12.6, "resistivity_times_mean_free_path_along_worst_axis_1e-16_ohm_m2": 59.1}, "ground_state": {"method": "r²SCAN", "program": "dft", "energy_above_hull_meV_per_atom": 112, "magnetic_order": "none"}, "notes_on_the_results": {"notes": ["The plasma frequency is 5.00 eV along a, 3.11 along c and 2.05 along b, with a root mean square of 3.60. On their own k-mesh, these sums have 0.23 states per eV and atom at the Fermi level.", "The resistivity times λ is 12.6 × 10⁻¹⁶ Ω m² along a, 30.4 along c and 59.1 along b, with a harmonic mean of 23.2."]}, "run_times": {"this_property": ["r²SCAN single point with band energies, 5 runs (20 atoms, 144 k-points): from 30 s (bands at 62 k-points) to 99 s (bands at 320 k-points) on 16 vCPUs (Intel Xeon), summing to 5.7 min.", "BoltzTraP2, band interpolation and Boltzmann transport, 3 runs (20 atoms, 9 bands): from 5 s (62 irreducible k-points) to 6 s (307 irreducible k-points) on 4 vCPUs (AMD EPYC), summing to 17 s.", "Together these used 92 vCPU-minutes."]}}